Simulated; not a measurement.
{"material": "amorphous Sb₃₆Ge₃₁Se₃₃", "family": "infrared chalcogenide glasses", "design": {"base": "Ge", "second": "Se", "second_percent": 33, "third": "Sb", "third_percent": 36, "fourth": null, "fourth_percent": 0}, "nominal_atomic_percent": {"Ge": 31.0, "Sb": 36.0, "Se": 33.0}, "method": "One cell of this glass, which learned potentials quenched from the melt and DFT then relaxed. One cell's values scatter about the glass's. The melts were cooled under a load, which was chosen to bring six trial glasses near their measured densities. So fast a quench leaves more disorder than a real glass has, and the composition may really crystallise or unmix. VASP then calculated the cells in r²SCAN+rVV10 at one k-point, without spin. A cell counts as relaxed if no force is over 0.15 eV/Å. A learned potential proposes how the ions follow a strain or a field, and directions in which it slides are pinned. That can leave one cell's modulus a fifth too high. The moduli are Voigt's averages, an upper bound. Neighbours are counted within 0.4 Å of the sum of their covalent radii but not across four-membered rings, and their means are over the atoms. The mean bond length averages each kind of bond's median. The formation energy is from the elements' crystals and molecules, whose runs had their own cutoff and k-meshes, with no correction. The electrons' responses are plain r²SCAN's. The spectrum is of independent electrons on a finer mesh, with the empty bands raised by HSE06's shift. Tauc's line is fitted where α is 100,000 to 400,000 per cm. The index is at 1550 nm, from that spectrum alone. The index leaves out the defects' absorption, below the Tauc gap or under 0.25 eV in r²SCAN. A nearly gapless cell's index can be a fifth from the others'.", "check_against_measurements": {"summary": "Against measurements on chalcogenide films and glasses, this method's mean error, and its root-mean-square error in a change, were: density 3% low and 4% (32 cases, and 1 with no value); Young's modulus 14% low and 20% (32 cases); index 7% high and 11% (18 cases); dielectric constant κ 4% high and 24% (8 cases, and 2 with no value); Tauc gap 22% low and 29% (27 cases). Over amorphous materials of all sorts, they were 1% high and 2% for 50 bond lengths, and 1% high and 13% for 53 coordination numbers. Between like materials the Tauc gap did no better than predicting no change. There were too few cases to judge dielectric constant κ. No formation energy or thermal conductivity was compared.", "properties": {"density": {"bar": "met", "least_change_taken_as_resolved": "10%"}, "Young's modulus": {"bar": "missed, with an error in a change of 20%, against a bar of 13% and 44% for predicting no change", "least_change_taken_as_resolved": "22%"}, "refractive index": {"bar": "missed, with an error in a change of 11%, against a bar of 3.5% and 22% for predicting no change", "least_change_taken_as_resolved": "13%"}, "mean bond length": {"bar": "missed, with an error in a change of 2.7% among films, against a bar of 2% and 22% for predicting no change", "least_change_taken_as_resolved": "4%"}, "mean coordination number": {"bar": "missed, with an error in a change of 13% (15% among films), against a bar of 10% and 69% for predicting no change", "least_change_taken_as_resolved": "17%"}}, "failed": {"Tauc gap, between like materials": "an error in a change of 29%, against a bar of 9% and 24% for predicting no change"}}, "atoms_in_the_cell": {"Ge": 31, "Sb": 36, "Se": 33}, "density_g_per_cm3": 5.371, "youngs_modulus_gpa": 34.171, "mean_coordination": 3.08, "mean_bond_length_angstrom": 2.623, "formation_energy_ev_per_atom": -0.029, "bulk_modulus_gpa": 24.361, "shear_modulus_gpa": 13.493, "failures": [], "structure_from_the_learned_potential": {"cubic_cell_side_angstrom": 14.139, "positions_angstrom": {"Ge": [[14.133, 11.696, 10.82], [4.916, 9.661, 1.983], [2.083, 6.327, 7.462], [5.732, 12.033, 1.975], [12.696, 7.198, 5.962], [11.743, 11.753, 10.148], [14.019, 10.224, 12.851], [2.685, 6.068, 13.533], [10.788, 9.498, 9.451], [9.523, 13.542, 4.546], [12.738, 11.288, 3.496], [3.946, 2.37, 3.505], [9.134, 11.973, 2.609], [3.471, 12.432, 9.089], [1.781, 10.602, 0.29], [3.808, 13.546, 2.184], [1.817, 3.55, 2.846], [11.607, 3.291, 1.841], [4.223, 4.668, 11.025], [4.711, 5.413, 4.895], [9.342, 8.343, 11.192], [1.396, 10.357, 2.697], [10.086, 8.757, 0.377], [4.623, 0.518, 11.338], [11.815, 5.293, 7.342], [1.387, 13.548, 9.837], [11.767, 10.528, 13.945], [6.436, 10.065, 10.744], [10.647, 2.538, 4.064], [10.81, 8.824, 5.248], [9.447, 9.109, 7.325]], "Sb": [[1.542, 6.143, 3.331], [10.413, 0.32, 13.347], [3.793, 10.523, 10.901], [11.731, 5.992, 2.085], [2.178, 13.208, 0.009], [0.85, 5.034, 9.451], [10.502, 6.591, 12.974], [12.623, 1.944, 10.143], [9.987, 3.17, 10.332], [4.654, 12.477, 12.858], [6.674, 1.968, 12.21], [11.527, 13.907, 8.535], [9.252, 9.249, 2.856], [0.116, 6.774, 0.828], [13.426, 1.364, 1.662], [7.037, 7.532, 10.055], [7.223, 10.671, 7.368], [12.984, 7.958, 9.376], [7.747, 13.011, 0.487], [8.867, 2.439, 7.742], [0.122, 13.994, 7.557], [7.907, 9.762, 13.085], [7.473, 1.834, 1.033], [6.875, 4.591, 10.806], [9.796, 4.4, 5.837], [6.644, 7.717, 2.984], [1.531, 2.623, 0.368], [7.946, 5.499, 13.813], [6.518, 4.043, 8.054], [7.353, 13.29, 6.116], [5.546, 7.716, 6.053], [0.734, 11.264, 6.831], [8.823, 0.585, 10.944], [7.935, 6.773, 7.443], [3.034, 3.122, 9.138], [2.113, 1.499, 11.333]], "Se": [[13.567, 3.705, 7.563], [11.608, 12.267, 1.584], [3.315, 11.658, 6.857], [4.271, 5.985, 2.59], [0.817, 10.059, 9.243], [3.488, 0.199, 4.427], [6.762, 11.582, 4.159], [13.551, 8.017, 12.004], [12.814, 0.707, 12.502], [4.7, 1.489, 1.33], [0.205, 2.194, 3.973], [13.042, 5.435, 4.308], [8.473, 1.495, 3.698], [4.167, 4.05, 13.328], [2.981, 6.709, 11.145], [7.89, 11.601, 9.679], [11.495, 11.155, 5.521], [3.332, 9.665, 3.851], [10.958, 5.98, 9.452], [0.659, 12.45, 3.69], [5.132, 14.138, 9.059], [8.239, 5.734, 2.292], [0.835, 7.989, 6.262], [9.988, 2.944, 0.094], [6.455, 7.628, 13.481], [13.501, 9.073, 3.021], [10.492, 11.782, 12.257], [2.71, 4.581, 5.952], [0.395, 4.675, 13.348], [5.825, 3.298, 4.677], [4.044, 7.431, 8.215], [11.643, 0.476, 4.875], [3.664, 9.173, 14.124]]}}, "structure_relaxed_by_dft": {"cubic_cell_side_angstrom": 14.19, "positions_angstrom": {"Ge": [[14.161, 11.737, 10.841], [4.802, 9.117, 2.123], [2.153, 6.476, 7.478], [5.698, 11.71, 2.004], [12.716, 7.208, 6.003], [11.754, 11.807, 10.217], [14.049, 10.289, 12.883], [2.718, 6.092, 13.496], [10.77, 9.559, 9.553], [9.557, 13.602, 4.541], [12.776, 11.415, 3.521], [3.992, 2.405, 3.45], [9.066, 11.925, 2.681], [3.485, 12.497, 9.121], [1.753, 10.594, 0.312], [4.013, 13.521, 2.194], [1.805, 3.523, 2.825], [11.612, 3.356, 1.865], [4.218, 4.66, 10.961], [4.797, 5.546, 4.799], [9.283, 8.414, 11.315], [1.368, 10.373, 2.718], [10.086, 8.869, 0.281], [4.574, 0.599, 11.371], [11.851, 5.344, 7.433], [1.375, 13.577, 9.877], [11.812, 10.627, 13.981], [6.408, 10.029, 10.833], [10.644, 2.6, 4.092], [10.918, 9.001, 5.448], [9.438, 9.176, 7.435]], "Sb": [[1.594, 6.142, 3.336], [10.432, 0.363, 13.444], [3.78, 10.586, 10.957], [11.818, 6.056, 2.125], [2.225, 13.217, 0.128], [0.874, 5.132, 9.448], [10.516, 6.649, 13.046], [12.644, 1.965, 10.174], [9.991, 3.162, 10.376], [4.626, 12.578, 12.862], [6.676, 2.015, 12.22], [11.591, 13.947, 8.558], [9.715, 9.239, 2.909], [0.18, 6.791, 0.869], [13.419, 1.419, 1.665], [7.034, 7.525, 10.104], [7.274, 10.799, 7.479], [12.999, 8.055, 9.41], [7.6, 12.918, 0.521], [8.949, 2.401, 7.751], [0.132, 14.071, 7.601], [7.702, 9.798, 13.244], [7.392, 1.824, 0.909], [6.879, 4.564, 10.668], [9.809, 4.438, 5.933], [7.323, 7.677, 3.092], [1.475, 2.646, 0.318], [7.969, 5.459, 13.928], [6.388, 3.673, 8.064], [7.358, 13.34, 6.114], [5.832, 7.793, 5.89], [0.767, 11.354, 6.785], [8.86, 0.572, 11.041], [8.04, 6.816, 7.496], [2.932, 3.104, 9.114], [2.005, 1.533, 11.337]], "Se": [[13.675, 3.816, 7.516], [11.628, 12.349, 1.608], [3.348, 11.723, 6.88], [4.182, 6.1, 2.497], [0.783, 10.125, 9.205], [3.658, 0.22, 4.408], [6.822, 11.529, 4.21], [13.583, 8.084, 12.02], [12.83, 0.721, 12.517], [4.694, 1.49, 1.236], [0.273, 2.096, 3.981], [13.021, 5.397, 4.382], [8.524, 1.461, 3.673], [4.149, 4.038, 13.284], [3.025, 6.738, 11.12], [7.854, 11.675, 9.835], [11.687, 11.316, 5.657], [3.17, 9.626, 3.978], [11.169, 5.962, 9.629], [0.686, 12.529, 3.651], [5.09, 0.097, 9.081], [8.39, 5.426, 2.381], [0.772, 8.066, 6.274], [10.104, 3.006, 0.012], [6.44, 7.551, 13.745], [13.462, 9.187, 3.007], [10.492, 11.861, 12.314], [2.862, 4.721, 5.973], [0.318, 4.728, 13.413], [5.862, 3.409, 4.539], [4.047, 7.74, 8.053], [11.674, 0.505, 4.888], [3.606, 9.211, 14.121]]}}, "run_times": ["melt and quench on a learned NEP in LAMMPS, and an anneal on PET-MAD-S 1.6, 6 runs (100 atoms): 1,100 to 1,967 s each on 4 vCPUs (AMD EPYC).", "r²SCAN+rVV10 relaxation in VASP, 6 runs (100 atoms): 570 to 1,295 s each on 16 vCPUs (AMD EPYC, Intel Xeon).", "r²SCAN response to a field in VASP, 2 runs (100 atoms): 2,264 to 4,000 s each on 16 vCPUs (AMD EPYC, Intel Xeon).", "r²SCAN+rVV10 elastic constants in VASP, 6 runs (100 atoms): 574 to 1,342 s each on 16 vCPUs (AMD EPYC, Intel Xeon).", "HSE06 levels in VASP, 4 runs (100 atoms): 155 to 228 s each on 16 vCPUs (AMD EPYC).", "r²SCAN optical spectrum in VASP, 4 runs (100 atoms): 380 to 701 s each on 16 vCPUs (AMD EPYC, Intel Xeon).", "r²SCAN+rVV10 force constants in VASP (100 atoms): 498 s on 16 vCPUs (AMD EPYC).", "r²SCAN response to a field in VASP, with no result, 2 runs: 80 to 81 s each on 16 vCPUs (AMD EPYC, Intel Xeon)."]}